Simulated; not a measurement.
{"formula": "UMo13P9", "space_group": "P-6m2", "property": "magnetic ground state among collinear orders", "method": {"name": "r²SCAN", "program": "dft", "known_error": "On compounds of Ce, Yb and the actinides in our tests, it told rightly whether a magnet has a net moment or is an antiferromagnet in 29 of 41, and gave moments to 30 of 43 that have no magnetic order. Its competing phases and elements may have used any of our builds. Put on one zero, their energies agreed within 0.13 meV per atom in nine of ten, but about one magnetic run in fifty ended in another state."}, "notes": ["The moments are spins alone, and a site's is that within a sphere whose radius is about 0.4 of its atom's shortest bond.", "A label such as Mo3 counts that element's sites, in the structure's order.", "The values with spin–orbit coupling rest on a further run, with no atom moved and the spins started along c. All the others leave it out. A small change in an actinide's spin doesn't show that the coupling matters little.", "The polarisation is averaged over about 0.1 eV.", "A partly filled 5f shell has several states in r²SCAN, and a calculation can end in one that is up to 0.1 eV per atom above the lowest, with another gap and another ranking of the magnetic orders. In our tests, r²SCAN's volumes for metals with moments on uranium ran from 4% too small to 7% too large.", "The moments on uranium are the spins alone, without the orbital moment, which opposes the spin and is usually as large or larger. The real moments on uranium, and their order, may be quite different, and in many such metals they vanish.", "DFT can miss strong correlation in the 5f bands of uranium, so the real states at the Fermi level may be quite different.", "r²SCAN can give a metal moments that are too large, or that the real one lacks, and can choose the wrong order."], "caution": "Some of these results are doubtful; see the notes after them.", "values": {"magnetic_order": "ferromagnetic", "kind_of_order_is_decided_in_this_method": false, "net_moment_μB_per_formula_unit": 1.93, "magnetisation_T": 0.067, "site_moments_μB": {"U": 1.92, "Mo3": -0.08}, "spin_polarisation_at_fermi_level_percent": 11, "with_spin_orbit": {"sizes_of_spin_moments_μB": {"U": 1.74}, "net_spin_moment_μB_per_formula_unit": 1.68}, "without_it_on_the_same_k_points": {"sizes_of_spin_moments_μB": {"U": 1.91}, "net_spin_moment_μB_per_formula_unit": 1.82}, "list_of_orders": [{"order": "parallel spins", "energy_meV_per_magnetic_atom": 0}, {"order": "spins opposed in none of the U–U pairs at 3.30 Å and 2/3 at 10.85 Å", "energy_meV_per_magnetic_atom": 4.6}, {"order": "spins opposed in half of the U–U pairs at 3.30 Å and none at 10.85 Å", "energy_meV_per_magnetic_atom": 44}, {"order": "spins opposed in half of the U–U pairs at 3.30 Å and 2/3 at 10.85 Å", "energy_meV_per_magnetic_atom": 46}, {"order": "spins opposed in all of the U–U pairs at 3.30 Å and none at 10.85 Å", "energy_meV_per_magnetic_atom": 81}]}, "structure": {"cell": {"a": 10.853, "c": 3.301}, "sites": [["U", "1a", 0, 0, 0], ["Mo", "1c", "1/3", "2/3", 0], ["Mo", "3k", 0.5742, 0.4258, 0.5], ["Mo", "3k", 0.8585, 0.1415, 0.5], ["Mo", "6l", 0.0537, 0.3839, 0], ["P", "3j", 0.7673, 0.2327, 0], ["P", "3k", 0.1279, 0.8721, 0.5], ["P", "3k", 0.43, 0.57, 0.5]], "relaxed_in": "r²SCAN", "starting_structure": "a measured one from the Crystallography Open Database"}, "ground_state": {"method": "r²SCAN", "program": "dft", "energy_above_hull_meV_per_atom": 11}, "notes_on_the_results": {"notes": ["By their coarse meshes of k-points, the list's energies can be several meV off.", "The magnetic order is undecided, since the lowest states are too close to rank with confidence. One of them has opposed spins and no net moment, and the values are for another.", "This is the lowest state found from seven collinear starts. The list's distances and energies, per U, are from rougher runs with fewer k-points, on the structure relaxed from parallel spins. With the full k-points, and relaxed only where that promised a gain, the best other state lies 3.9 meV per U higher. The list leaves out further states, from +81 up."]}}